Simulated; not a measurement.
{"formula": "Sr4RhCu3", "space_group": "Pmm2", "property": "plasma frequency and Fermi velocity", "method": {"name": "r²SCAN", "program": "The DFT code and BoltzTraP2 26.3.1", "known_error": "In our tests on 28 metals, its plasma frequencies missed the measured ones by 13% in the median and were mostly too high, most of all in the magnets Fe and FeSn, at 1.7 and 2.6 times the measured."}, "notes": ["BoltzTraP2 interpolated the bands from 424 irreducible k-points. The sums over the Fermi surface are at 300 K, without spin–orbit coupling. The plasma frequency is Drude's, unscreened. All electrons are taken to have one mean free path λ, which isn't calculated. Correlations that make electrons heavier are left out."], "values": {"plasma_frequency_eV": 3.12, "rms_fermi_velocity_1e5_m_per_s": 4.14, "resistivity_times_mean_free_path_1e-16_ohm_m2": 23.3, "lowest_plasma_frequency_eV": 2.2, "highest_plasma_frequency_eV": 3.94, "resistivity_times_mean_free_path_along_best_axis_1e-16_ohm_m2": 15.2, "resistivity_times_mean_free_path_along_worst_axis_1e-16_ohm_m2": 38.6}, "structure": {"cell": {"a": 4.353, "b": 4.461, "c": 11.351}, "sites": [["Sr", "1a", 0, 0, 0], ["Sr", "1b", 0, 0.5, 0.4785], ["Sr", "1c", 0.5, 0, 0.7077], ["Sr", "1d", 0.5, 0.5, 0.2105], ["Rh", "1a", 0, 0, 0.2942], ["Cu", "1b", 0, 0.5, 0.8019], ["Cu", "1c", 0.5, 0, 0.4013], ["Cu", "1d", 0.5, 0.5, 0.901]], "relaxed_in": "r²SCAN", "starting_structure": "a calculated one from the Alexandria database"}, "ground_state": {"method": "r²SCAN", "program": "dft", "energy_above_hull_meV_per_atom": 43, "magnetic_order": "none"}, "notes_on_the_results": {"notes": ["The plasma frequency is 3.94 eV along a, 2.97 along b and 2.20 along c, with a root mean square of 3.12. On their own k-mesh, these sums have 0.60 states per eV and atom at the Fermi level.", "The resistivity times λ is 15.2 × 10⁻¹⁶ Ω m² along a, 26.8 along b and 38.6 along c, with a harmonic mean of 23.3."]}, "run_times": {"this_property": ["r²SCAN single point with band energies (8 atoms, 210 k-points, bands at 72 k-points): 32 s on 4 vCPUs (AMD EPYC).", "r²SCAN single point with band energies, 4 runs (8 atoms, 210 k-points): from 12 s (bands at 180 k-points) to 26 s (bands at 320 k-points) on 16 vCPUs (AMD EPYC), summing to 80 s.", "BoltzTraP2, band interpolation and Boltzmann transport, 3 runs (8 atoms, 5 bands): from 3 s (72 irreducible k-points) to 5 s (424 irreducible k-points) on 4 vCPUs (AMD EPYC), summing to 12 s.", "Together these used 24 vCPU-minutes."]}}